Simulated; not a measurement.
{"formula": "Ca2Ru2O7", "space_group": "Fd-3m", "property": "effective masses", "method": {"name": "r²SCAN without spin–orbit coupling or phonons, as the bare bands' conductivity masses, averaged over each edge's carriers at 300 K", "program": "The DFT code and BoltzTraP2 26.3.1"}, "notes": ["The distance to the next band is the least at one k-point, among the states within 0.1 eV of the edge.", "The masses are averaged over magnetic domains.", "The moments are held in their order, which a real crystal may have lost at 300 K. Another order, even of nearly the same energy, can halve or double a heavy mass.", "The remaining notes are on the crystal's structure and ground state.", "A real form can lie above another if it is made at high pressure or temperature. DFT can also misrank two forms, as r²SCAN puts rutile above anatase, and hcp Co above bcc.", "r²SCAN can choose the wrong magnetic order, or give one to a crystal that really has none."], "caution": "Some of these results are doubtful; see the notes after them.", "values": {"electron_mass_mₑ": 1.3, "electron_density_of_states_mass_mₑ": 2.5, "effective_density_of_conduction_states_at_300_K_per_cm3": 1e+20, "distance_to_the_next_conduction_band_of_its_spin_eV": 0.0, "hole_mass_mₑ": 3.1, "hole_density_of_states_mass_mₑ": 5.1, "effective_density_of_valence_states_at_300_K_per_cm3": 2.9e+20, "distance_to_the_next_valence_band_of_its_spin_eV": 0.0}, "structure": {"origin_choice": 2, "cell": {"a": 10.196}, "sites": [["Ca", "16c", 0, 0, 0], ["Ru", "16d", 0.5, 0.5, 0.5], ["O", "8a", 0.125, 0.125, 0.125], ["O", "48f", 0.4311, 0.125, 0.125]], "relaxed_in": "r²SCAN", "starting_structure": "a calculated one from the Materials Project"}, "ground_state": {"method": "r²SCAN", "program": "dft", "energy_above_hull_meV_per_atom": 9, "magnetic_order": "antiferromagnetic"}, "notes_on_the_results": {"notes": ["The gap of these bands, 0.15 eV, is well under HSE06's, 0.84, but HSE06 can overstate the gaps of such compounds, so either may be the nearer.", "The real crystal may be a metal, without these band edges.", "The magnetic cell is twice as large as the crystal's primitive cell. That folds the bands, so the next band can be the same one, brought from another wavevector.", "The remaining notes are on the crystal's structure and ground state.", "The crystal lies 9 meV per atom above another structure of this formula, one built by analogy with a form of Ca₂Os₂O₇, in space group Ima2.", "In its magnetic order, a distortion shifts atoms by up to 0.05 Å, which is averaged out in the structure that is given.", "Without a U, the gap in r²SCAN of a compound with moments on an open d shell can be several times too narrow.", "The ground state leaves out spin–orbit coupling, which is strong on Ru, and can change or remove the moments, and with them the order and any gap."], "on_the_method": {"known_error": "We have no test on magnets or on bands as narrow as its holes', whose masses depend strongly on the functional, and whose real carriers often hop as small polarons."}}, "run_times": {"this_property": ["r²SCAN single point with band energies, 9 runs (44 atoms, 72 k-points, spin-polarised): from 93 s (bands at 38 k-points) to 12 min (bands at 238 k-points) on 16 vCPUs, summing to 48 min.", "BoltzTraP2, band interpolation and Boltzmann transport (44 atoms, 22 bands, 366 irreducible k-points): 8 s on 4 vCPUs (AMD EPYC).", "Together these used 13 vCPU-hours."]}}